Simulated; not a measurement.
{"formula": "Cs4ReO5", "space_group": "I4", "property": "effective masses", "method": {"name": "r²SCAN+rVV10 without spin–orbit coupling or phonons, as the bare bands' conductivity masses, averaged over each edge's carriers at 300 K", "program": "The DFT code and BoltzTraP2 26.3.1"}, "notes": ["A carrier's mass is the harmonic mean over directions.", "The distance to the next band is the least at one k-point, among the states within 0.1 eV of the edge.", "A density-of-states mass is that of one band with both spins which would hold as many carriers.", "Spin–orbit coupling on its heavy atoms can change the masses markedly.", "The moments are held in their order, which a real crystal may have lost at 300 K. Another order, even of nearly the same energy, can halve or double a heavy mass.", "Coordinates of k are in the reciprocal axes of the conventional cell.", "The remaining notes are on the crystal's structure and ground state.", "Without a U, the gap in r²SCAN+rVV10 of a compound with moments on an open d shell can be several times too narrow.", "The magnetic orders were compared without spin–orbit coupling, which is strong on Re, and can change which is lowest.", "r²SCAN+rVV10 can choose the wrong magnetic order, or give one to a crystal that really has none."], "caution": "Some of these results are doubtful; see the notes after them.", "values": {"electron_mass_mₑ": 5.5, "electron_masses_by_direction_mₑ": {"in the ab plane": 4.0, "along c": 22}, "electron_density_of_states_mass_mₑ": 7.9, "effective_density_of_conduction_states_at_300_K_per_cm3": 5.5e+20, "conduction_bottom_at": "near k = (0.36, 0.09, 0.04)", "distance_to_the_next_conduction_band_of_its_spin_eV": 0.0, "distance_to_the_conduction_bottom_of_the_other_spin_eV": 0.15, "hole_mass_mₑ": 7.2, "hole_masses_by_direction_mₑ": {"in the ab plane": 5.3, "along c": 24}, "hole_density_of_states_mass_mₑ": 4.4, "effective_density_of_valence_states_at_300_K_per_cm3": 2.3e+20, "valence_top_at": "Γ", "distance_to_the_next_valence_band_of_its_spin_eV": 2.56, "distance_to_the_valence_top_of_the_other_spin_eV": 2.34}, "structure": {"cell": {"a": 8.711, "c": 5.968}, "sites": [["Cs", "8c", 0.1022, 0.3035, 0], ["Re", "2a", 0, 0, 0.4507], ["O", "2a", 0, 0, 0.1558], ["O", "8c", 0.0699, 0.1983, 0.5354]], "relaxed_in": "r²SCAN+rVV10", "starting_structure": "a calculated one from the Alexandria database"}, "ground_state": {"method": "r²SCAN+rVV10", "program": "dft", "energy_above_hull_meV_per_atom": 45, "magnetic_order": "ferromagnetic", "kind_of_order_is_decided_in_this_method": false}, "notes_on_the_results": {"notes": ["The gap of these bands, 0.78 eV, is well under HSE06's, 1.97, so their edges may be other states than the real ones, or have other shapes.", "The remaining notes are on the crystal's structure and ground state.", "The magnetic order is undecided, since the lowest states are too close to rank with confidence.", "The gap depends on the order: in r²SCAN+rVV10 and on the same k-points, another state, with opposed spins and no net moment, has a gap that is 0.09 eV wider."], "on_the_method": {"known_error": "We have no test on magnets or on bands as narrow as its electrons' and holes', whose masses depend strongly on the functional, and whose real carriers often hop as small polarons."}}, "run_times": {"this_property": ["r²SCAN+rVV10 single point with band energies, 6 runs (10 atoms, 180 k-points, spin-polarised): from 5 s (bands at 1 k-point) to 71 s (bands at 320 k-points) on 16 vCPUs, summing to 3.5 min.", "BoltzTraP2, band interpolation and Boltzmann transport (10 atoms, 7 bands, 539 irreducible k-points): 5 s on 4 vCPUs (Intel Xeon).", "Together these used 57 vCPU-minutes."]}}